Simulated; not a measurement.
{"formula": "GdScS3", "space_group": "Pnma", "property": "relaxed structure and ground state", "method": {"name": "revPBE", "program": "dft", "in_general": "The crystal is relaxed with density functional theory in a plane-wave PAW code, using revPBE, a GGA functional, with spin. DFT starts from a learned potential's guess (PET-MAD or PET-OMat) where that lies near the starting structure, and from the starting structure too where the guess goes far. A few collinear magnetic orders are tried wherever a moment survives, and the relaxation keeps the starting symmetry unless such an order lowers it. All this is at 0 K, for perfectly ordered crystals, without zero-point energy, spin–orbit coupling, a Hubbard U or long-range dispersion forces."}, "structure": {"cell": {"a": 7.097, "b": 9.65, "c": 6.495}, "sites": [["Gd", "4c", 0.0979, 0.25, 0.4603], ["Sc", "4a", 0, 0, 0], ["S", "4c", 0.4539, 0.25, 0.6394], ["S", "8d", 0.1868, 0.5695, 0.6802]], "relaxed_in": "revPBE", "starting_structure": "a measured one from the Crystallography Open Database", "before_relaxation": {"space_group": "Pnma", "cell": {"a": 7.036, "b": 9.457, "c": 6.383}, "sites": [["Gd", "4c", 0.0985, 0.25, 0.4626], ["Sc", "4a", 0, 0, 0], ["S", "4c", 0.4553, 0.25, 0.6385], ["S", "8d", 0.1849, 0.5669, 0.6752]]}}, "values": {"volume_Å3_per_atom": 22.24, "density_g_per_cm3": 4.46, "formation_energy_eV_per_atom": -1.943, "band_gap_eV": 1.23, "least_direct_gap_eV": 1.23, "magnetic_order": "antiferromagnetic", "net_spin_moment_μB_per_formula_unit": 0.0, "largest_atomic_spin_moment_μB": 6.9}, "measured": ["Measured at an unlisted temperature: a = 7.036 Å, b = 9.457 Å and c = 6.383 Å (Jin et al., Journal of Solid State Chemistry 182, 1075, 2009; COD 1528608). The relaxed volume is 4.7% larger. In the measured cell, the relaxed fractional coordinates put every atom within 0.05 Å of its measured place."], "notes_on_the_results": {"notes": ["Relaxed GdScS₃: space group Pnma, 20 atoms in the primitive cell, 22.24 Å³ per atom, 4.46 g/cm³", "Neighbours: Gd has 8 S (6 at 2.78 to 2.95 and 2 at 3.46 Å) [1 more S at 4.03 Å]. Sc has 6 S (2 at 2.55 and 4 at 2.60 Å) [ScS₆ octahedron]. S1 has 2 Sc at 2.60 Å and 2 Gd at 2.78 and 2.79 Å. S2 has 2 Sc at 2.55 and 2.60 Å and 3 Gd (1 at 2.82, 1 at 2.95 and 1 at 3.46 Å). The shortest Gd–Sc distance is 3.75 Å.", "Formation energy: −1.943 eV per atom, from ferromagnetic hcp Gd (space group P6_3/mmc), hcp Sc (space group P6_3/mmc, ferromagnetic in revPBE, unlike the real metal) and orthorhombic S₈ (space group Fddd).", "Magnetism: undecided, since the lowest states are too close to rank with confidence. One has a net moment of 3.5 μB per formula unit, and the results here are for another, which is antiferromagnetic, with no net moment. Spins are opposed in all of the Gd–Gd pairs at 4.48 Å and in all at 5.05 Å. The spins form alternating (011) layers, 2.3 to 3.1 Å apart. The pairs that S bridges at over 140° are Gd–S–Gd at 6.20 Å (151°), all parallel. The moments within atomic spheres, whose radii are about 0.4 of each atom's shortest bond and so grow with it, are Gd ±6.90 μB.", "This is the lowest state found from 13 collinear starts. On the structure relaxed from parallel spins, rougher runs with fewer k-points give the states these energies in meV per Gd, by the share of Gd–Gd pairs that are opposed: this order (all at 4.48 Å, all at 5.05 Å, all at 5.17 Å, none at 6.20 Å and none at 7.10 Å), −0.8; all at 4.48 Å, half at 5.05 Å, all at 5.17 Å, half at 6.20 Å and none at 7.10 Å, −0.8; all at 4.48 Å, none at 5.05 Å, all at 5.17 Å, all at 6.20 Å and none at 7.10 Å, −0.8; none at 4.48 Å, all at 5.05 Å, none at 5.17 Å, all at 6.20 Å and none at 7.10 Å, −0.7; parallel, 0. With the full k-points, and relaxed only where that promised a gain, this state lies 0.8 meV per Gd below parallel spins. This order promised next to none, so its structure is the one to which the parallel start relaxed. The gap depends on the order: in revPBE and on the same k-points, the other state, with a net moment of 3.5 μB per formula unit, has a gap that is 0.07 eV narrower. The list leaves out further states, from −0.6 up.", "Band gap (revPBE): 1.23 eV, direct, at Γ."]}, "run_times": {"this_calculation": ["revPBE single point, 16 runs (spin-polarised): from 23 s (20 atoms, 18 k-points, light settings) to 60 s (40 atoms, 8 k-points, light settings) on 4 vCPUs (Intel Xeon), summing to 10 min.", "revPBE single point, 5 runs (spin-polarised): from 33 s (20 atoms, 96 k-points) to 44 s (40 atoms, 9 k-points, light settings) on 16 vCPUs (Intel Xeon), summing to 3.4 min.", "revPBE relaxation (20 atoms, 24 k-points, spin-polarised, 6 steps): 51 s on 16 vCPUs (Intel Xeon).", "revPBE single point with band energies, 2 runs (20 atoms, 96 k-points, spin-polarised): 20 s (bands at 15 k-points) and 29 s (bands at 57 k-points) on 16 vCPUs (AMD EPYC).", "Together these used 2.0 vCPU-hours."]}}